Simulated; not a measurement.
{"material": "amorphous SiO₂/largely crystalline HfO₂ with an oxide layer of 75% Ca and 25% V", "family": "dipole layers between amorphous silica and largely crystalline hafnia", "design": {"dopant": "Ca", "codopant": "V", "share": 25}, "added_cations_1e14_per_cm2": {"Ca": 5.44, "V": 1.81}, "method": "Learned potentials made this structure. NEP89 quenched the two films, and PET-MAD relaxed them, and then, with every mass set to 25 u, melted the middle of the stack at 5000 K, held it at 3200 K for 4.5 ps, cooled it to 1400 K in 9 ps and then to 100 K, and relaxed it. r²SCAN at 500 eV (PAW, Γ point, dipole correction) then relaxed it for up to 12 steps, towards 0.12 eV/Å. Atoms tagged 0 stayed where the potentials put them, and those tagged 2 moved as one body. The undoped stacks' and crystalline oxides' values were calculated beforehand in the DFT code, with the same PAW files. A threshold shift is the vacuum step of a blank, which is the same stack with a layer of HfO₂, less this stack's.", "check_against_measurements": "This method missed its check: for six elements, differences between mean shifts were 0.32 V off, where 0.25 was allowed and predicting no change gives 0.44. That supports a large change's direction, and not its size. The other quantities are unchecked. No measured shift was compared for Ca. No measured shift was compared for V.", "limits": "There is no silicon channel, gate metal or fixed charge, and the layer was put at the interface by hand. The potentials have no explicit long-range electrostatics. PET-MAD's energies favour large dipoles more than r²SCAN's do, so it probably exaggerates differences between layers. The slab's free faces can set its gap. The melt's height is fixed by an assumed volume for each oxide, which the added thickness mostly repeats.", "note": "This is one small glass. Its step scatters from glass to glass by 0.6 to 1.2 V, depending on the layer, so only the mean of many is a prediction. A state's shares are as the DFT code divides it among the atoms, and another division would give other shares.", "zero_of_the_shifts": "The blank only adds HfO₂ to HfO₂, which should shift nothing, yet its vacuum step lies 0.26 ± 0.05 V from that of the stack with no layer, for an unknown cause. So the zero of these shifts is unsure by about that much, and those from the blank were mostly more negative than the measured ones.", "threshold_shift_of_all_cells_V": {"mean": -0.585, "standard_error": 0.078, "cells": 127, "mean_from_the_stack_with_no_layer": -0.326}, "r2SCAN": {"vacuum_step_hafnia_less_silica_eV": 0.734, "slab_gap_eV": 2.271, "highest_filled_state_shares": {"O": 0.95, "Si": 0.0, "Hf": 0.04, "Ca": 0.0, "V": 0.0}, "lowest_empty_state_shares": {"O": 0.28, "Si": 0.01, "Hf": 0.04, "Ca": 0.0, "V": 0.68}, "threshold_shift_V": -2.411, "largest_force_left_eV_per_angstrom": 0.552, "dopants": {"Ca": {"effective_coordination_number": 4.75, "oxygen_bond_angstrom": 2.346, "share_of_its_oxygens_on_Si": 0.45, "share_of_its_oxygens_on_Hf": 0.5}, "V": {"effective_coordination_number": 3.78, "oxygen_bond_angstrom": 1.697, "share_of_its_oxygens_on_Si": 0.25, "share_of_its_oxygens_on_Hf": 0.38}}, "Si_O_Si_bridges": 43, "oxygens_on_one_Si": 10, "O_O_bonds": 0}, "structure_from_the_learned_potentials": {"cell_angstrom": [10.5, 10.5, 29.0], "elements": "O O O O Si O O Si Si Si O O Si O O O O Si Si O O O O O Si Si O Si O O O O O Si Si Si O Si Si Si Si O O O O O O Si O O O O O O O O O O Si Si Si O O Si O O Si O O O Si O O O Hf O O Hf O O O Hf O O Hf O Hf Hf O O O O Hf Hf Hf O O O Hf Hf O O O O O O O Hf Hf Hf Hf O O Hf Hf O O O O Hf O O Hf Hf O Hf O Hf O O O Hf O O O O O O Hf O O O O O O O Ca Ca O Ca O O O Ca Ca O O V V O O Ca O", "tags": "0100101111100111011011101001101010000000011100100110101000010000011011102121121212222122211211122112222222111111122211111211211212121212222212111111111111111111111", "positions_angstrom": [[6.782, 2.084, 7.52], [9.0, 8.87, 10.748], [2.41, 1.189, 8.317], [6.141, 0.869, 5.28], [3.967, 4.484, 16.146], [6.708, 7.78, 6.548], [4.715, 7.713, 12.041], [1.587, 10.13, 13.366], [10.402, 5.386, 9.79], [5.679, 6.7, 11.216], [2.161, 1.512, 10.774], [4.824, 8.987, 5.401], [7.979, 6.825, 6.966], [4.536, 2.12, 11.805], [4.79, 5.935, 10.067], [1.24, 5.886, 10.647], [10.348, 5.186, 8.202], [2.616, 0.362, 9.689], [8.337, 7.651, 9.899], [9.706, 1.882, 7.922], [2.01, 0.993, 14.105], [6.388, 5.672, 12.228], [9.128, 6.27, 10.383], [5.014, 4.557, 7.717], [5.185, 0.75, 11.091], [10.426, 5.354, 6.586], [1.465, 5.712, 6.135], [1.024, 4.683, 11.779], [1.994, 9.395, 9.439], [2.702, 5.34, 8.412], [10.298, 4.039, 10.777], [10.083, 3.88, 6.03], [2.368, 3.769, 12.067], [9.359, 0.531, 8.757], [7.016, 2.098, 5.907], [4.957, 0.007, 6.008], [5.346, 5.989, 5.458], [6.513, 0.741, 8.377], [1.21, 9.049, 8.04], [5.143, 7.518, 6.068], [9.977, 2.309, 6.376], [6.802, 7.536, 10.357], [0.3, 10.106, 12.35], [0.371, 4.982, 13.187], [9.336, 6.486, 6.091], [7.905, 10.429, 8.395], [4.121, 0.038, 10.115], [2.366, 6.455, 7.285], [0.948, 1.643, 6.041], [8.326, 0.45, 12.443], [6.311, 1.12, 9.977], [7.331, 5.355, 7.156], [3.786, 3.223, 15.106], [8.602, 1.874, 5.567], [3.756, 3.521, 9.815], [1.222, 7.476, 7.831], [6.362, 3.542, 5.507], [3.753, 7.246, 6.931], [2.174, 0.802, 6.721], [4.351, 9.072, 12.87], [5.979, 4.816, 6.437], [10.334, 9.829, 8.316], [5.356, 10.391, 7.606], [4.13, 4.898, 9.033], [1.809, 9.721, 6.693], [2.823, 9.528, 12.473], [3.182, 2.736, 11.091], [3.577, 0.885, 5.901], [9.634, 0.851, 10.301], [2.645, 5.436, 16.075], [9.454, 10.268, 11.494], [8.545, 7.534, 8.286], [7.596, 5.476, 21.893], [7.426, 4.246, 17.868], [2.344, 6.595, 22.19], [7.629, 9.533, 17.758], [2.388, 6.786, 20.059], [9.346, 1.344, 22.191], [5.779, 9.307, 19.598], [7.594, 8.002, 21.701], [9.261, 9.356, 19.766], [4.094, 4.011, 23.29], [4.086, 2.755, 21.707], [5.844, 7.968, 23.653], [2.344, 1.346, 22.191], [7.614, 1.465, 18.154], [5.846, 6.594, 22.185], [4.093, 9.26, 23.288], [2.347, 5.161, 23.72], [9.343, 4.043, 19.699], [5.719, 0.129, 16.322], [0.591, 8.002, 21.704], [7.588, 8.105, 19.519], [2.274, 0.195, 18.602], [4.081, 2.91, 19.582], [5.847, 5.16, 23.714], [0.592, 2.752, 21.709], [0.851, 6.87, 18.084], [5.844, 0.36, 18.355], [5.845, 1.344, 22.19], [9.345, 2.716, 23.662], [2.342, 7.968, 23.659], [5.844, 10.408, 23.716], [2.345, 10.41, 23.718], [4.094, 0.229, 21.898], [7.594, 2.752, 21.706], [5.83, 6.804, 20.017], [7.497, 10.032, 15.799], [7.617, 3.041, 19.504], [0.562, 3.009, 19.513], [4.033, 8.121, 19.552], [2.398, 4.085, 19.802], [7.38, 6.888, 17.957], [0.594, 9.257, 23.289], [7.595, 9.256, 23.287], [9.345, 10.407, 23.718], [7.506, 3.243, 12.999], [3.644, 9.366, 17.78], [4.084, 6.728, 18.029], [9.436, 0.286, 18.404], [9.316, 6.893, 20.01], [7.595, 0.227, 21.9], [2.248, 5.488, 18.317], [5.925, 5.529, 18.242], [9.344, 7.965, 23.656], [0.559, 8.118, 19.605], [5.757, 4.119, 19.746], [7.596, 4.01, 23.286], [5.776, 1.596, 20.021], [9.344, 5.159, 23.716], [1.158, 9.002, 14.525], [0.595, 4.008, 23.293], [2.376, 1.582, 20.092], [5.843, 2.719, 23.658], [0.654, 9.54, 18.126], [0.595, 0.225, 21.898], [0.597, 5.474, 21.9], [2.343, 2.719, 23.663], [9.346, 6.593, 22.187], [4.086, 8.004, 21.704], [9.399, 1.554, 20.03], [4.094, 5.478, 21.899], [2.36, 9.321, 20.031], [0.763, 4.204, 17.841], [8.446, 8.774, 14.461], [9.542, 10.25, 16.195], [3.895, 0.882, 15.462], [1.396, 3.302, 14.629], [5.434, 10.235, 12.324], [8.628, 5.085, 12.419], [9.904, 2.345, 13.893], [4.402, 8.999, 14.464], [9.968, 7.428, 16.068], [5.576, 4.161, 13.745], [3.371, 7.767, 16.094], [7.584, 1.357, 14.943], [5.35, 5.255, 15.807], [10.004, 8.802, 15.265], [8.378, 1.866, 13.538], [4.073, 4.119, 17.753], [0.65, 1.511, 18.093], [9.359, 5.585, 17.99], [4.005, 1.431, 18.056]]}, "structure_after_r2SCAN": {"cell_angstrom": [10.5, 10.5, 29.0], "elements": "O O O O Si O O Si Si Si O O Si O O O O Si Si O O O O O Si Si O Si O O O O O Si Si Si O Si Si Si Si O O O O O O Si O O O O O O O O O O Si Si Si O O Si O O Si O O O Si O O O Hf O O Hf O O O Hf O O Hf O Hf Hf O O O O Hf Hf Hf O O O Hf Hf O O O O O O O Hf Hf Hf Hf O O Hf Hf O O O O Hf O O Hf Hf O Hf O Hf O O O Hf O O O O O O Hf O O O O O O O Ca Ca O Ca O O O Ca Ca O O V V O O Ca O", "tags": "0100101111100111011011101001101010000000011100100110101000010000011011102121121212222122211211122112222222111111122211111211211212121212222212111111111111111111111", "positions_angstrom": [[6.782, 2.084, 7.52], [9.075, 8.814, 10.707], [2.41, 1.189, 8.317], [6.141, 0.869, 5.28], [4.201, 3.71, 15.813], [6.708, 7.78, 6.548], [4.711, 7.626, 11.851], [1.564, 9.764, 13.305], [10.428, 5.319, 9.808], [5.746, 6.618, 11.158], [2.156, 1.5, 10.767], [4.824, 8.987, 5.401], [7.979, 6.825, 6.966], [4.541, 2.085, 11.742], [4.866, 5.912, 9.986], [1.266, 5.84, 10.626], [10.348, 5.186, 8.202], [2.603, 0.35, 9.693], [8.394, 7.589, 9.906], [9.706, 1.882, 7.922], [1.958, 0.418, 14.337], [6.383, 5.548, 12.161], [9.148, 6.2, 10.377], [5.014, 4.557, 7.717], [5.169, 0.684, 11.078], [10.426, 5.354, 6.586], [1.465, 5.712, 6.135], [1.036, 4.662, 11.81], [1.991, 9.385, 9.43], [2.702, 5.34, 8.412], [10.357, 3.963, 10.759], [10.083, 3.88, 6.03], [2.413, 3.777, 12.042], [9.359, 0.531, 8.757], [7.016, 2.098, 5.907], [4.957, 0.007, 6.008], [5.346, 5.989, 5.458], [6.513, 0.741, 8.377], [1.21, 9.049, 8.04], [5.143, 7.518, 6.068], [9.977, 2.309, 6.376], [6.864, 7.501, 10.364], [0.346, 10.085, 12.265], [0.33, 5.075, 13.14], [9.336, 6.486, 6.091], [7.905, 10.429, 8.395], [4.115, 0.018, 10.07], [2.366, 6.455, 7.285], [0.948, 1.643, 6.041], [8.338, 0.337, 12.422], [6.304, 1.078, 9.978], [7.331, 5.355, 7.156], [4.064, 2.518, 14.737], [8.602, 1.874, 5.567], [3.767, 3.506, 9.788], [1.222, 7.476, 7.831], [6.362, 3.542, 5.507], [3.753, 7.246, 6.931], [2.174, 0.802, 6.721], [4.306, 8.904, 12.738], [5.979, 4.816, 6.437], [10.334, 9.829, 8.316], [5.356, 10.391, 7.606], [4.13, 4.898, 9.033], [1.809, 9.721, 6.693], [2.823, 9.433, 12.31], [3.166, 2.731, 11.061], [3.577, 0.885, 5.901], [9.617, 0.837, 10.297], [2.824, 4.584, 15.786], [9.483, 10.209, 11.464], [8.545, 7.534, 8.286], [7.803, 4.394, 21.538], [7.587, 3.224, 17.515], [2.551, 5.513, 21.834], [7.774, 8.592, 17.422], [2.564, 5.739, 19.698], [9.553, 0.262, 21.835], [6.027, 8.246, 19.357], [7.801, 6.92, 21.345], [9.484, 8.288, 19.451], [4.301, 2.93, 22.934], [4.293, 1.673, 21.351], [6.052, 6.886, 23.297], [2.551, 0.264, 21.836], [7.913, 0.457, 17.635], [6.054, 5.512, 21.829], [4.301, 8.179, 22.932], [2.554, 4.079, 23.364], [9.566, 2.987, 19.255], [5.942, -0.597, 15.962], [0.798, 6.92, 21.348], [7.813, 7.082, 19.185], [2.512, -0.837, 18.272], [4.29, 1.898, 19.231], [6.055, 4.078, 23.358], [0.8, 1.67, 21.353], [0.958, 5.804, 17.725], [5.969, -0.772, 18.022], [6.053, 0.262, 21.834], [9.552, 1.634, 23.306], [2.549, 6.886, 23.304], [6.052, 9.326, 23.361], [2.553, 9.328, 23.362], [4.301, -0.853, 21.542], [7.801, 1.67, 21.35], [6.046, 5.737, 19.684], [7.817, 9.739, 15.67], [7.83, 1.973, 19.1], [0.784, 1.975, 19.164], [4.278, 7.097, 19.274], [2.597, 3.051, 19.376], [7.57, 5.88, 17.617], [0.802, 8.175, 22.933], [7.802, 8.174, 22.931], [9.553, 9.325, 23.362], [7.672, 3.129, 13.038], [4.12, 8.436, 17.554], [4.277, 5.752, 17.742], [9.693, -0.77, 18.128], [9.513, 5.824, 19.652], [7.803, -0.855, 21.544], [2.433, 4.535, 17.952], [6.128, 4.522, 17.976], [9.551, 6.883, 23.3], [0.761, 7.05, 19.262], [5.973, 3.056, 19.426], [7.804, 2.928, 22.93], [6.013, 0.526, 19.591], [9.551, 4.077, 23.36], [1.086, 8.374, 14.037], [0.803, 2.927, 22.937], [2.601, 0.533, 19.749], [6.051, 1.638, 23.302], [0.9, 8.496, 17.813], [0.803, -0.856, 21.543], [0.804, 4.392, 21.544], [2.551, 1.637, 23.307], [9.554, 5.511, 21.831], [4.293, 6.922, 21.348], [9.574, 0.527, 19.682], [4.301, 4.396, 21.543], [2.602, 8.266, 19.667], [1.022, 3.131, 17.338], [8.508, 8.392, 14.194], [9.88, 9.487, 15.987], [4.082, 0.289, 15.303], [1.412, 2.583, 15.098], [5.363, 10.156, 12.312], [8.66, 5.113, 12.588], [10.141, 2.232, 13.663], [4.288, 8.593, 14.294], [9.957, 6.651, 15.627], [5.57, 3.724, 13.316], [4.078, 6.856, 15.773], [8.035, 1.148, 14.958], [5.459, 4.671, 15.456], [10.059, 8.086, 14.93], [8.592, 1.752, 13.501], [4.364, 3.195, 17.365], [0.888, 0.479, 17.801], [9.518, 4.57, 17.621], [4.15, 0.488, 17.681]]}, "run_times": ["melt and quench of 2 cells with the learned potential PET-MAD, 64 runs (163 atoms): 2,409 to 5,309 s each on 4 vCPUs (AMD EPYC, Intel Xeon).", "r²SCAN relaxation, 127 runs (163 atoms): 123 to 1,104 s each on 16 vCPUs (AMD EPYC, Intel Xeon).", "HSE06 single point, 4 runs (163 atoms): 705 to 958 s each on 16 vCPUs (AMD EPYC, Intel Xeon)."]}